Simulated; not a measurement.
{"formula": "Sb4O5F2", "space_group": "P2_1/c", "property": "band gap under pressure", "method": {"name": "r²SCAN+rVV10, from cells of slightly less and more volume with the shape and atoms relaxed, at 0 K", "program": "dft", "known_error": "In our tests of r²SCAN on nine mostly stiff crystals without moments, the gap's dE/d ln V was on average 1.0 eV from the measured one and its dE/dP 7 meV per GPa, though a soft crystal's error per GPa can be many times that."}, "notes": ["Its molecules, chains or layers are only weakly bound to one another, so the modulus, and any slope per GPa, is rough.", "The slopes leave out spin–orbit coupling, which can change them.", "The remaining notes are on the crystal's structure and ground state.", "The gap in r²SCAN+rVV10 is typically 20 to 30% too narrow, by our tests."], "values": {"gap_slope_with_pressure_meV_per_GPa": -112, "gap_slope_with_log_volume_eV": 1.9, "least_direct_gap_slope_with_log_volume_eV": 1.77, "hydrostatic_bulk_modulus_GPa": 17.0}, "structure": {"cell": {"a": 5.739, "b": 5.067, "c": 13.383, "beta": 95.21}, "sites": [["Sb", "4e", 0.1976, 0.2244, 0.5555], ["Sb", "4e", 0.2431, 0.5843, 0.7981], ["O", "2a", 0, 0, 0], ["O", "4e", 0.0706, 0.0157, 0.4164], ["O", "4e", 0.0987, 0.1795, 0.2051], ["F", "4e", 0.457, 0.212, 0.3616]], "relaxed_in": "r²SCAN+rVV10", "starting_structure": "a calculated one from the Materials Project"}, "ground_state": {"method": "r²SCAN+rVV10", "program": "dft", "energy_above_hull_meV_per_atom": 45, "band_gap_eV": 3.19, "band_gap_with_spin_orbit_eV": 3.17, "magnetic_order": "none"}, "notes_on_the_results": {"notes": ["With 2% less and more volume (steps of 0.02 in ln V), and the shape and atoms relaxed, the pressure changes by +0.36 and −0.32 GPa, which is a bulk modulus of 17.0 GPa. Each 1% of volume changes a by 0.79%, b by 0.26% and c by −0.03%, and the angles too.", "The r²SCAN+rVV10 gap changes by −39 meV when squeezed and by +37 meV when stretched, so dE/d ln V is 1.90 eV and dE/dP is −111.5 meV per GPa.", "The least direct gap changes by −36 meV when squeezed and by +35 meV when stretched, so its dE/d ln V is 1.77 eV and its dE/dP is −104.0 meV per GPa.", "The remaining notes are on the crystal's structure and ground state.", "Another structure of this formula, one from the Materials Project in space group Pnma, whose strongest bonds, judged by their lengths, form chains, lies 16 meV per atom below the crystal."]}, "run_times": {"this_property": ["r²SCAN+rVV10 relaxation in a fixed cell, 7 runs (22 atoms, 100 k-points): from 13 s (1 step) to 35 s (7 steps) on 16 vCPUs (AMD EPYC), summing to 3.1 min.", "r²SCAN+rVV10 single point with band energies, 3 runs (22 atoms, 24 k-points, bands at 55 k-points): 12 to 13 s each on 16 vCPUs (AMD EPYC), summing to 37 s.", "Together these used 59 vCPU-minutes."]}}